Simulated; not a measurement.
{"formula": "La3N2", "space_group": "R-3m", "property": "relaxed structure and formation energy", "method": {"name": "r²SCAN+rVV10", "program": "dft", "known_error": "On layered crystals in our tests, it missed measured formation enthalpies by 0.08 eV per atom and volumes by 1.9% on average. Its competing phases and elements may have used any of our builds. Put on one zero, their energies agreed within 0.13 meV per atom in nine of ten, but about one magnetic run in fifty ended in another state."}, "notes": ["A learned potential took the relaxation's first steps, and DFT finished it. No distortion of lower symmetry was looked for, except any that an order of spins or orbitals brings, so the crystal may be unstable against one.", "The hull is built from a list of measured and predicted phases of these elements, in the same method. Most of those were relaxed by a learned potential and then loosely by DFT, which in a few left the potential's cell as it was.", "The states at the Fermi level are averaged over about 0.1 eV.", "A label such as La1 counts that element's sites, in the structure's order.", "The formation energy is relative to double hcp La and N₂ molecules."], "caution": "Some of these results are doubtful; see the notes after them.", "values": {"formation_energy_eV_per_atom": -1.287, "energy_above_hull_meV_per_atom": 9, "cohesive_energy_eV_per_atom": 5.74, "band_gap_eV": 0.0, "states_at_fermi_level_per_eV_per_atom": 0.61, "unenhanced_sommerfeld_coefficient_mJ_per_K2_per_mol_of_atoms": 1.44, "density_g_per_cm3": 6.49, "volume_Å3_per_atom": 22.76, "magnetic_order": "none", "dimensions_of_bonding": 2, "is_polar": false, "nearest_neighbours_Å": {"La–N": 2.48}, "neighbours": {"La1": "6 N at 2.69 Å and 12 La (6 at 3.62 and 6 at 3.68 Å) [LaN₆ octahedron, angles 86 to 94°]", "La2": "3 N at 2.48 Å and 9 La (3 at 3.62 and 6 at 3.68 Å)", "N": "6 La (3 at 2.48 and 3 at 2.69 Å)"}, "lowest_mixture_of_other_formulas": [{"formula": "La4N3", "space_group": "R-3m", "share_of_atoms": 0.933, "formation_energy_eV_per_atom": -1.388, "structure_is_from": "OQMD"}, {"formula": "La", "share_of_atoms": 0.067}], "energy_above_that_mixture_meV_per_atom": 9}, "structure": {"cell": {"a": 3.68, "c": 29.122}, "sites": [["La", "3a", 0, 0, 0], ["La", "6c", 0, 0, 0.2329], ["N", "6c", 0, 0, 0.3902]], "relaxed_in": "r²SCAN+rVV10", "before_relaxation": {"source": "a calculated one from the Alexandria database", "space_group": "R-3m", "cell": {"a": 3.702, "c": 29.248}, "sites": [["La", "3a", 0, 0, 0], ["La", "6c", 0, 0, 0.2334], ["N", "6c", 0, 0, 0.3903]]}}, "notes_on_the_results": {"notes": ["In a separate calculation of its elastic constants at 0 K, a strain lowered the structure's energy, so it came out mechanically unstable. These values are for it undistorted.", "Through its 6 N, La1 shares edges with 12 La, and corners with 6 La (La–N–La 173°). Through its 3 N, La2 shares edges with 3 La, and corners with 9 La (La–N–La 96 to 173°).", "The strongest bonds, judged by their lengths, form layers, and the shortest contact between those is La–La at 4.40 Å.", "Another structure of this formula, one from OQMD in space group P-3m1, lies 5 meV per atom below the crystal. That structure has a formation energy of −1.292 eV per atom and 23.0 Å³ per atom, and is listed with 5 atoms in its primitive cell. On its own mesh of k-points, that structure's gap is zero in r²SCAN+rVV10 (a full calculation may find another magnetic order, and a gap that differs by about 1 eV).", "No lower state came from starting with parallel or opposed spins. The first, coarse run had moments, which died in the relaxation."]}, "run_times": {"relaxation_and_ground_state": ["The learned potential PET-MAD, first guess at the structure, which DFT may not use (5 atoms): 11 s on 4 vCPUs (AMD EPYC).", "r²SCAN+rVV10 single point, 9 runs (5 atoms): from 7 s to 19 s (both of those: 432 k-points, spin-polarised, light settings) on 4 vCPUs (AMD EPYC), summing to 90 s.", "r²SCAN+rVV10 single point, 4 runs (10 atoms, 196 k-points, spin-polarised, light settings): 7 to 12 s each on 16 vCPUs (AMD EPYC), summing to 36 s.", "r²SCAN+rVV10 relaxation, 2 runs (5 atoms, 432 k-points, spin-polarised, 6 steps): 12 to 16 s each on 16 vCPUs (AMD EPYC).", "r²SCAN+rVV10 single point with band energies (5 atoms, 432 k-points, bands at 208 k-points): 11 s on 4 vCPUs (AMD EPYC).", "Together these used 25 vCPU-minutes."]}}